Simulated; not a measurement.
{"formula": "DyIrSi", "space_group": "Pnma", "property": "Bader charges", "method": {"name": "r²SCAN, with Bader's analysis of the density", "program": "our DFT code", "known_error": "In our tests on ten compounds of lanthanides with 4f in the core, our DFT code's charge on the lanthanide was 0.03 to 0.08 e higher than VASP's, and no other element's differed by more."}, "notes": ["A Bader charge is not an oxidation state: in a salt it's usually smaller, and in an alloy it also counts how the atoms share the space.", "Our own script averages the atoms' charges, and gives any maximum of the density on a bond between two like atoms of a non-metal or metalloid to those atoms.", "Electrons between the atoms, as in an electride, count as an atom's unless the density has a maximum there.", "The values leave out spin–orbit coupling.", "The remaining notes are on the crystal's structure and ground state.", "Dy is calculated as trivalent, with its 4f electrons held in the core, so their moment and levels are left out. Its PAW file is pslibrary's, regenerated with an added f projector that was set by agreement with VASP.", "The ground state's values with spin–orbit coupling are our DFT code's without it, plus the changes that VASP finds in r²SCAN, since our DFT code can't add it with our PAW files that hold 4f electrons in the core."], "values": {"mean_charges_e": {"Dy": 1.59, "Ir": -1.72, "Si": 0.13}, "mean_basin_volumes_Å3": {"Dy": 15.2, "Ir": 23.5, "Si": 14.6}}, "structure": {"cell": {"a": 6.856, "b": 4.228, "c": 7.361}, "sites": [["Dy", "4c", -0.0013, 0.25, 0.1869], ["Ir", "4c", 0.1553, 0.25, 0.5675], ["Si", "4c", 0.2999, 0.25, 0.8907]], "relaxed_in": "r²SCAN", "starting_structure": "a measured one from the Crystallography Open Database"}, "ground_state": {"method": "r²SCAN", "program": "our DFT code", "energy_above_hull_meV_per_atom": 0, "magnetic_order_without_4f_moments": "none"}, "run_times": {"this_property": ["Our DFT code, r²SCAN single point with Bader charges (12 atoms, 400 k-points): 65 s on 4 vCPUs (AMD EPYC)."]}}